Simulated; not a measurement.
{"formula": "LiYb(CN2)2", "space_group": "Pbcn", "property": "Bader charges", "method": {"name": "r²SCAN, with Bader's analysis of the density", "program": "our DFT code", "known_error": "In our tests on over 100 crystals, our DFT code's and VASP's mean charges of an element differed by 0.01 e in the median, and by about 0.3 e at most, in perchlorates, where our DFT code's match a calculation with all the electrons."}, "notes": ["A Bader charge is not an oxidation state: in a salt it's usually smaller, and in an alloy it also counts how the atoms share the space.", "Our own script averages the atoms' charges, and gives any maximum of the density on a bond between two like atoms of a non-metal or metalloid to those atoms.", "The values leave out spin–orbit coupling.", "The remaining notes are on the crystal's structure and ground state.", "r²SCAN binds trivalent Yb too weakly, by about 0.6 eV for each Yb atom beyond its usual error, and divalent YbCl₂ by 0.4, in our tests against measurement. It also puts Yb's filled 4f levels too high, which narrows the gap of a compound of divalent Yb or closes it.", "Beside the open 4f shell of trivalent Ce, Eu or Yb, the gap in r²SCAN usually opens at the 4f levels, and was 4 to 8 times too narrow in our tests on five oxides.", "r²SCAN can choose the wrong magnetic order, or give one to a crystal that really has none."], "caution": "The crystal's structure or ground state is in some doubt; see the notes after the results.", "structure": {"cell": {"a": 9.807, "b": 6.863, "c": 5.988}, "sites": [["Li", "4c", 0, 0.108, 0.25], ["Yb", "4c", 0, 0.6376, 0.25], ["C", "8d", 0.2478, 0.1142, 0.5792], ["N", "8d", 0.1241, 0.1205, 0.5845], ["N", "8d", 0.1265, 0.3929, 0.0739]], "relaxed_in": "r²SCAN", "starting_structure": "a calculated one from the Materials Project"}, "values": {"mean_charges_e": {"Li": 0.92, "Yb": 2.09, "C": 1.78, "N": -1.64}, "mean_basin_volumes_Å3": {"Li": 3.6, "Yb": 12.8, "C": 6.7, "N": 17.7}}, "ground_state": {"method": "r²SCAN", "program": "our DFT code", "energy_above_hull_meV_per_atom": 0, "magnetic_order": "ferromagnetic", "kind_of_order_is_decided_in_this_method": false}, "notes_on_the_results": {"notes": ["The remaining notes are on the crystal's structure and ground state.", "Learned potentials relaxed some other structures of this formula and put them higher, and DFT didn't calculate them, so one may still be lower.", "The magnetic order is undecided, since the lowest states are too close to rank with confidence.", "The gap depends on the order: in r²SCAN and on the same k-points, another state, with opposed spins and no net moment, has a gap that is 0.09 eV wider.", "A distortion to a lower symmetry shifts atoms by up to 0.07 Å, which is averaged out in the structure that is given."]}, "run_times": {"this_property": ["Our DFT code, r²SCAN single point with Bader charges, with its SCF unconverged (64 atoms, 128 k-points, spin-polarised): 50 min on 16 vCPUs (AMD EPYC).", "Our DFT code, r²SCAN single point with Bader charges (64 atoms, 128 k-points, spin-polarised): 80 min on 32 vCPUs (Intel Xeon).", "Together these used 56 vCPU-hours."]}}